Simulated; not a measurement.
{"material": "amorphous B₀.₆Lu₀.₄O₁.₀₉N₀.₂₇ on SiGe", "family": "amorphous insulators on silicon, germanium and other cubic channels", "design": {"channel": "SiGe", "host": "B", "guest": "Lu", "share": 0.4, "nitrogen": 0.2}, "what": "one cell of amorphous B₀.₆Lu₀.₄O₁.₀₉N₀.₂₇", "formula": "Lu20B30N14O54", "method": "Quenched from the melt with the learned potential PET-MAD, which also gave the vibrations, and relaxed with its cell in r²SCAN (our DFT code). The gap with vibrations is from one snapshot, so its difference from the gap at rest is noisy. A gap is at Γ. It passes over one filled level for every 20 anions, and up to as many empty ones that are spread over fewer than ten atoms. The optical permittivity is from r²SCAN in VASP.", "check_against_measurements": {"summary": "This method failed its check, against internal photoemission from one group on 12 channels and photoemission from seven groups on silicon. Between channels, a change in the insulator's conduction edge over the channel's valence edge was 0.68 eV off (root mean square), where 0.5 was allowed and predicting no change gives 0.70. A change of insulator was 0.69 eV off for electrons, against 0.64, and 0.87 for holes, against 0.92. Without silica, both were about twice as far off as predicting no change. Against internal photoemission, the conduction edges of insulators other than silica lay 0.5 eV too low on silicon, on average, and 0.5 eV too high on germanium. Barriers for holes were 0.7 eV too high on average, and Al₂O₃'s and HfO₂'s on silicon 0.9 to 2.3 eV too high. Nine of the alloy channels weren't compared, SiGe among them. The channel's gap, which the barrier for electrons subtracts, is unchecked, as are the density, the permittivity and the bonds.", "properties": {}}, "caveats": ["By our own rule, a cell is partly crystallised if its cations' strongest Bragg peak is over half a perfect crystal's. Glassy ones have 0.15 to 0.4 of it, and some lie between.", "The hybrid's gaps of these glasses can miss those of real films by about 2 eV either way. Silica's is 9.9 eV against a measured 8.9 (Afanas'ev and Stesmans, 2000)."], "quench_ps": 14.1, "partly_crystallised": false, "density_g_cm3": 5.73, "optical_permittivity_zz": 3.109, "gap_ev": {"r2scan": 4.313, "hse06": 5.357, "dielectric_dependent_pbe0": 6.742, "dielectric_dependent_pbe0_with_vibrations": 6.575}, "cations": {"B": {"anions_around": 2.967, "median_bond_angstrom": 1.396}, "Lu": {"anions_around": 6.9, "median_bond_angstrom": 2.285}}, "largest_force_left_ev_angstrom": 0.349, "structure_from_learned_potential": {"lattice_angstrom": [[11.329, 0.0, 0.0], [0.0, 11.329, 0.0], [0.0, 0.0, 11.329]], "sites_fractional": [["B", 0.7107, 0.2712, 0.4187], ["O", 0.1133, 0.7082, 0.1619], ["B", 0.944, 0.515, 0.3285], ["O", 0.0264, 0.9245, 0.9863], ["O", 0.7294, 0.7614, 0.2522], ["O", 0.4182, 0.7573, 0.1164], ["O", 0.0482, 0.2489, 0.9655], ["B", 0.7719, 0.8338, 0.1642], ["O", 0.0628, 0.5819, 0.5734], ["B", 0.613, 0.1811, 0.9609], ["N", 0.3028, 0.9205, 0.0387], ["Lu", 0.3585, 0.3086, 0.8465], ["N", 0.4441, 0.8088, 0.9053], ["N", 0.2852, 0.8625, 0.528], ["Lu", 0.6172, 0.876, 0.6163], ["O", 0.4326, 0.3731, 0.4391], ["O", 0.2278, 0.361, 0.9871], ["O", 0.7184, 0.2435, 0.992], ["O", 0.2682, 0.6606, 0.7397], ["O", 0.035, 0.0135, 0.2582], ["O", 0.2279, 0.0424, 0.4338], ["O", 0.8946, 0.3528, 0.8182], ["O", 0.1814, 0.3774, 0.7426], ["O", 0.0009, 0.8404, 0.4804], ["O", 0.619, 0.0631, 0.9731], ["B", 0.8853, 0.3103, 0.3026], ["Lu", 0.3043, 0.0672, 0.6124], ["O", 0.4593, 0.7431, 0.5852], ["B", 0.9351, 0.0258, 0.3033], ["B", 0.2345, 0.9222, 0.4235], ["Lu", 0.1345, 0.7851, 0.6357], ["Lu", 0.8028, 0.6577, 0.753], ["Lu", 0.4567, 0.6395, 0.7733], ["O", 0.776, 0.2486, 0.3159], ["Lu", 0.0599, 0.4401, 0.8983], ["O", 0.8221, 0.7035, 0.9373], ["B", 0.3555, 0.9713, 0.1311], ["B", 0.5805, 0.0891, 0.487], ["O", 0.1731, 0.6478, 0.4145], ["O", 0.8731, 0.0515, 0.0441], ["O", 0.7453, 0.947, 0.7567], ["B", 0.978, 0.5406, 0.6522], ["B", 0.408, 0.2888, 0.3718], ["O", 0.5319, 0.5474, 0.6046], ["Lu", 0.6151, 0.424, 0.9663], ["O", 0.6769, 0.8961, 0.1125], ["N", 0.0441, 0.4732, 0.3879], ["N", 0.9987, 0.2667, 0.3182], ["B", 0.8291, 0.5974, 0.0022], ["O", 0.3498, 0.5309, 0.2169], ["B", 0.1975, 0.6764, 0.8366], ["N", 0.8925, 0.8488, 0.1339], ["O", 0.5058, 0.4328, 0.1281], ["B", 0.5539, 0.6534, 0.5531], ["B", 0.382, 0.7916, 0.4958], ["B", 0.3865, 0.8226, 0.0172], ["Lu", 0.6415, 0.879, 0.906], ["B", 0.0182, 0.0418, 0.6984], ["B", 0.4696, 0.5267, 0.1972], ["N", 0.6237, 0.2067, 0.4781], ["O", 0.1742, 0.6011, 0.9269], ["B", 0.4268, 0.9039, 0.8162], ["B", 0.1811, 0.3041, 0.6573], ["B", 0.7815, 0.4059, 0.5805], ["O", 0.9078, 0.6281, 0.3197], ["O", 0.3259, 0.9494, 0.7753], ["O", 0.2336, 0.1657, 0.8982], ["O", 0.1974, 0.8656, 0.3242], ["N", 0.4272, 0.0016, 0.2183], ["O", 0.5461, 0.6054, 0.2483], ["O", 0.9201, 0.7837, 0.6601], ["N", 0.9085, 0.0817, 0.7245], ["O", 0.5682, 0.1643, 0.2123], ["N", 0.377, 0.2067, 0.2935], ["O", 0.5193, 0.2505, 0.934], ["O", 0.9394, 0.5488, 0.0118], ["O", 0.6331, 0.7353, 0.7584], ["Lu", 0.8894, 0.1848, 0.8995], ["B", 0.9146, 0.8519, 0.5612], ["N", 0.821, 0.9454, 0.5568], ["Lu", 0.1821, 0.983, 0.8902], ["Lu", 0.0147, 0.795, 0.2918], ["Lu", 0.2723, 0.7, 0.2556], ["O", 0.7375, 0.4927, 0.8287], ["O", 0.2047, 0.19, 0.1094], ["Lu", 0.3128, 0.3545, 0.1547], ["Lu", 0.0312, 0.7257, 0.9982], ["O", 0.4871, 0.0456, 0.5448], ["O", 0.7259, 0.3467, 0.6728], ["O", 0.8665, 0.4316, 0.2756], ["O", 0.178, 0.2293, 0.5761], ["O", 0.4708, 0.472, 0.8523], ["O", 0.4167, 0.7679, 0.3826], ["O", 0.135, 0.7834, 0.8376], ["O", 0.7337, 0.5562, 0.0676], ["O", 0.5277, 0.9464, 0.7678], ["B", 0.0826, 0.3616, 0.3395], ["B", 0.7727, 0.9875, 0.4448], ["O", 0.6485, 0.9886, 0.4432], ["N", 0.8241, 0.0137, 0.3345], ["Lu", 0.5399, 0.8111, 0.2497], ["N", 0.1204, 0.9908, 0.6869], ["B", 0.8234, 0.9964, 0.6832], ["O", 0.197, 0.3449, 0.308], ["B", 0.931, 0.9449, 0.0555], ["B", 0.4621, 0.1235, 0.2408], ["Lu", 0.7303, 0.5753, 0.256], ["B", 0.1003, 0.5668, 0.4561], ["N", 0.8633, 0.485, 0.6351], ["O", 0.9954, 0.5752, 0.7657], ["O", 0.6478, 0.7028, 0.5031], ["O", 0.4036, 0.246, 0.679], ["B", 0.174, 0.2323, 0.9921], ["Lu", 0.169, 0.1526, 0.2893], ["O", 0.7426, 0.3861, 0.467], ["Lu", 0.5342, 0.3459, 0.5982], ["B", 0.8083, 0.4167, 0.7584], ["Lu", 0.7181, 0.0863, 0.15]]}, "structure_after_r2scan": {"lattice_angstrom": [[11.51, -0.358, -0.146], [-0.358, 11.033, -0.013], [-0.146, -0.013, 11.158]], "sites_fractional": [["B", 0.6833, 0.2935, 0.3904], ["O", 0.1036, 0.714, 0.1755], ["B", 0.9521, 0.5, 0.314], ["O", 0.0222, 0.9396, 0.9867], ["O", 0.7466, 0.7594, 0.2665], ["O", 0.4356, 0.7534, 0.1212], ["O", 0.0467, 0.2502, 0.961], ["B", 0.778, 0.8272, 0.1674], ["O", 0.0584, 0.565, 0.5574], ["B", 0.6017, 0.1803, 0.9708], ["N", 0.2851, 0.8668, 0.0243], ["Lu", 0.3566, 0.3215, 0.852], ["N", 0.4624, 0.8152, 0.9087], ["N", 0.2825, 0.8577, 0.538], ["Lu", 0.6257, 0.9052, 0.6208], ["O", 0.4304, 0.3728, 0.4107], ["O", 0.2315, 0.3611, 0.9975], ["O", 0.7075, 0.2448, 0.006], ["O", 0.2731, 0.6659, 0.7544], ["O", 0.0266, 0.0296, 0.2757], ["O", 0.2435, 0.0483, 0.4484], ["O", 0.8801, 0.3454, 0.8064], ["O", 0.1832, 0.3909, 0.7476], ["O", 0.0012, 0.831, 0.4879], ["O", 0.5954, 0.0602, 0.9973], ["B", 0.8591, 0.3024, 0.2834], ["Lu", 0.3128, 0.0768, 0.6264], ["O", 0.4601, 0.7561, 0.5889], ["B", 0.9409, 0.0968, 0.3121], ["B", 0.2354, 0.9244, 0.4382], ["Lu", 0.1296, 0.7764, 0.64], ["Lu", 0.8028, 0.6592, 0.7507], ["Lu", 0.4615, 0.6563, 0.773], ["O", 0.7393, 0.257, 0.2898], ["Lu", 0.0601, 0.4419, 0.8978], ["O", 0.8336, 0.699, 0.9346], ["B", 0.3235, 0.9382, 0.1145], ["B", 0.5785, 0.1077, 0.4816], ["O", 0.1931, 0.6161, 0.4111], ["O", 0.8529, 0.0424, 0.039], ["O", 0.7573, 0.9938, 0.765], ["B", 0.9736, 0.5349, 0.6407], ["B", 0.4692, 0.2698, 0.368], ["O", 0.5412, 0.5677, 0.5941], ["Lu", 0.6146, 0.4261, 0.9685], ["O", 0.6818, 0.88, 0.1146], ["N", 0.0462, 0.444, 0.3689], ["N", 0.9564, 0.2364, 0.3105], ["B", 0.8353, 0.5933, 0.0038], ["O", 0.3532, 0.5338, 0.2163], ["B", 0.1989, 0.6798, 0.8464], ["N", 0.8935, 0.8453, 0.1299], ["O", 0.5032, 0.4327, 0.1297], ["B", 0.5502, 0.6797, 0.5438], ["B", 0.3784, 0.798, 0.5002], ["B", 0.3969, 0.8048, 0.0169], ["Lu", 0.656, 0.8921, 0.9107], ["B", 0.0445, 0.0486, 0.6954], ["B", 0.471, 0.5264, 0.2021], ["N", 0.5811, 0.2331, 0.438], ["O", 0.1732, 0.6049, 0.9397], ["B", 0.4405, 0.9174, 0.8258], ["B", 0.1726, 0.3093, 0.6661], ["B", 0.7669, 0.4119, 0.5632], ["O", 0.9202, 0.6147, 0.3236], ["O", 0.3415, 0.9681, 0.7962], ["O", 0.224, 0.1745, 0.8809], ["O", 0.1894, 0.8742, 0.3331], ["N", 0.3648, 0.9931, 0.2098], ["O", 0.5544, 0.6005, 0.262], ["O", 0.9233, 0.79, 0.6722], ["N", 0.9428, 0.0939, 0.7243], ["O", 0.5628, 0.0287, 0.273], ["N", 0.4203, 0.198, 0.2729], ["O", 0.5136, 0.2491, 0.9324], ["O", 0.9402, 0.5423, 0.0117], ["O", 0.6477, 0.753, 0.7567], ["Lu", 0.8869, 0.1776, 0.8951], ["B", 0.9205, 0.8566, 0.5687], ["N", 0.8407, 0.9546, 0.5635], ["Lu", 0.1831, 0.9819, 0.8907], ["Lu", 0.0044, 0.8132, 0.2962], ["Lu", 0.2686, 0.7017, 0.2553], ["O", 0.7307, 0.4843, 0.8191], ["O", 0.2032, 0.1695, 0.093], ["Lu", 0.3116, 0.3417, 0.1779], ["Lu", 0.0338, 0.7314, 0.0055], ["O", 0.4903, 0.0465, 0.5352], ["O", 0.7058, 0.3433, 0.6453], ["O", 0.8676, 0.422, 0.2498], ["O", 0.1651, 0.2266, 0.5899], ["O", 0.4763, 0.4856, 0.8509], ["O", 0.4088, 0.7792, 0.3842], ["O", 0.1321, 0.7819, 0.8383], ["O", 0.7396, 0.5559, 0.071], ["O", 0.539, 0.9629, 0.772], ["B", 0.0664, 0.3195, 0.3298], ["B", 0.7942, 0.02, 0.4574], ["O", 0.6845, 0.0547, 0.4979], ["N", 0.829, 0.0414, 0.3406], ["Lu", 0.5564, 0.805, 0.2685], ["N", 0.1349, 0.9841, 0.6882], ["B", 0.8457, 0.0145, 0.6874], ["O", 0.1731, 0.2849, 0.3073], ["B", 0.9248, 0.9463, 0.0532], ["B", 0.4555, 0.0771, 0.2511], ["Lu", 0.7364, 0.5691, 0.2643], ["B", 0.1073, 0.5407, 0.4446], ["N", 0.8527, 0.4862, 0.6262], ["O", 0.0003, 0.5706, 0.7549], ["O", 0.6322, 0.7426, 0.4825], ["O", 0.3973, 0.2602, 0.6776], ["B", 0.1731, 0.2329, 0.9857], ["Lu", 0.2038, 0.0905, 0.266], ["O", 0.7317, 0.4047, 0.4402], ["Lu", 0.5144, 0.3712, 0.5851], ["B", 0.7993, 0.413, 0.7479], ["Lu", 0.7114, 0.0806, 0.1637]]}, "run_times": ["r²SCAN and HSE06 on the channel's crystal in our DFT code (8 atoms): 40 s on 16 vCPUs (AMD EPYC).", "melt, quench and vibrations of the glass with PET-MAD, 6 runs (118 atoms): 3,430 to 3,648 s each on 4 vCPUs (AMD EPYC).", "r²SCAN relaxation of the glass in our DFT code, 6 runs (118 atoms): 251 to 971 s each on 16 vCPUs (AMD EPYC, Intel Xeon).", "levels of the glass in our DFT code, once with HSE06 and twice with dielectric-dependent PBE0, 6 runs (118 atoms): 311 to 1,486 s each on 16 vCPUs (AMD EPYC, Intel Xeon).", "melt and quench of the insulator on the channel with PET-MAD, 10 runs (244 atoms): 1,081 to 1,973 s each on 16 vCPUs (AMD EPYC, Intel Xeon).", "r²SCAN relaxation of the stack in our DFT code, 10 runs (244 atoms): 252 to 911 s each on 16 vCPUs (AMD EPYC, Intel Xeon)."]}